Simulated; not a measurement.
{"formula": "Hf6RhTe2", "space_group": "P-62m", "property": "electric field gradients and quadrupole couplings", "method": {"name": "r²SCAN", "program": "dft", "known_error": "In our tests on 74 crystals, 83 quadrupole couplings of various elements lay typically 10% from the measured ones, and within 25% four times in five, though small ones can be far off."}, "notes": ["The gradients are for atoms at rest. Vzz is the tensor's principal value of largest size. A coupling is the size of eQVzz/h, for the isotope's tabulated quadrupole moment Q (Stone, IAEA, INDC(NDS)-0833, 2021). A site's number counts its element's sites in the structure's order.", "Spin–orbit coupling is left out, which can move the gradients at and beside Hf and Te. In our tests it moved some heavy elements' by next to nothing, and Bi's in Bi₂Se₃ by over half."], "caution": "Some of these results are doubtful; see the notes after them.", "values": {"sites": {"Hf1": {"Vzz_1e21_V_per_m2": -21.9, "asymmetry": 0.83, "Vzz_axis": "at right angles to c (towards a neighbouring Rh)", "isotope": "177Hf", "quadrupole_coupling_size_MHz": 1787, "highest_NQR_line_MHz": 355}, "Hf2": {"Vzz_1e21_V_per_m2": -15.1, "asymmetry": 0.61, "Vzz_axis": "along c", "isotope": "177Hf", "quadrupole_coupling_size_MHz": 1229, "highest_NQR_line_MHz": 253}, "Rh": {"Vzz_1e21_V_per_m2": 12.8, "asymmetry": 0.0}, "Te": {"Vzz_1e21_V_per_m2": -9.08, "asymmetry": 0.0}}}, "structure": {"cell": {"a": 7.757, "c": 3.609}, "sites": [["Hf", "3f", 0.4041, 0, 0], ["Hf", "3g", 0.7528, 0, 0.5], ["Rh", "1a", 0, 0, 0], ["Te", "2d", "1/3", "2/3", 0.5]], "relaxed_in": "r²SCAN", "starting_structure": "a calculated one from the Alexandria database"}, "ground_state": {"method": "r²SCAN", "program": "dft", "energy_above_hull_meV_per_atom": 24, "magnetic_order": "none"}, "notes_on_the_results": {"notes": ["At Rh and Te, a coarser mesh of k-points may change the gradient by up to a quarter, or by 0.04 × 10²¹ V/m² where it is small.", "Where the asymmetry is near 1, Vzz's sign and axis say little."]}, "run_times": {"this_property": ["r²SCAN single point with electric field gradients (9 atoms, 2,783 k-points): 87 s on 16 vCPUs (Intel Xeon).", "r²SCAN single point with electric field gradients (9 atoms, 1,152 k-points): 91 s on 4 vCPUs (Intel Xeon).", "Together these used 29 vCPU-minutes."]}}